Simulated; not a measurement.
{"formula": "K2Zn2BiSb", "space_group": "P-6m2", "property": "spin–orbit splittings at the band edges", "method": {"name": "r²SCAN with spin–orbit coupling", "program": "dft", "known_error": "In our tests on 11 semiconductors with no atom heavier than tellurium, r²SCAN's split-off energies were typically 5% under the measured ones (in Carrier and Wei, arXiv:cond-mat/0403409), while its gaps are usually too narrow, and its spin splittings have had only one test against measurement (Sakano et al., arXiv:1205.3005)."}, "notes": ["The bands, and so the gap, were made self-consistent with spin–orbit coupling, with no atom moved.", "The remaining notes are on the crystal's structure and ground state.", "The ground state's two gaps alone don't show whether spin–orbit coupling has inverted the bands.", "Without spin–orbit coupling, the gap in r²SCAN+rVV10 of a compound of Pb, Bi or Po can be far wider than the real one, as it is in PbTe and Bi₂Te₃."], "caution": "Some of these results are doubtful; see the notes after them.", "structure": {"cell": {"a": 4.575, "c": 10.42}, "sites": [["K", "2g", 0, 0, 0.2472], ["Zn", "1c", "1/3", "2/3", 0], ["Zn", "1f", "2/3", "1/3", 0.5], ["Bi", "1d", "1/3", "2/3", 0.5], ["Sb", "1e", "2/3", "1/3", 0]], "relaxed_in": "r²SCAN+rVV10", "starting_structure": "a calculated one from the Open Quantum Materials Database"}, "values": {"r²SCAN_gap_without_the_coupling_eV": 0.1, "r²SCAN_gap_with_the_coupling_eV": 0.28, "valence_top_at": "A", "conduction_bottom_at": "A", "valence_spin_splitting_meV": 0, "valence_spin_splitting_coefficient_α_eV_Å": "under 0.05", "conduction_spin_splitting_meV": 0, "conduction_spin_splitting_coefficient_α_eV_Å": "under 0.05"}, "ground_state": {"method": "r²SCAN+rVV10", "program": "dft", "energy_above_hull_meV_per_atom": 4, "magnetic_order": "none"}, "notes_on_the_results": {"notes": ["In so narrow a gap the coupling may have inverted the bands, which this calculation doesn't check.", "Without the coupling, neither edge is a threefold level that lies clear of the other bands, so no split-off energy is given.", "Spins at the valence edge: the band's two branches lie within 1 meV of each other. Near A they have no splitting that is linear in k, or one with a coefficient under 0.05 eV Å.", "Spins at the conduction edge: the band's two branches lie within 1 meV of each other. Near A they have no splitting that is linear in k, or one with a coefficient under 0.05 eV Å."]}, "run_times": {"this_property": ["r²SCAN single point, 2 runs (6 atoms): 9 s (75 k-points) and 27 s (605 k-points) on 4 vCPUs (Intel Xeon).", "r²SCAN single point with band energies, 2 runs (6 atoms, 324 k-points): 22 s (bands at 3 k-points) and 27 s (bands at 114 k-points) on 4 vCPUs (Intel Xeon).", "r²SCAN+SOC single point with band energies (6 atoms, 196 k-points, with a search for the band edges over many further k-points): 36 s on 16 vCPUs (Intel Xeon).", "Together these used 15 vCPU-minutes."]}}